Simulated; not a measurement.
{"formula": "NiCo2RhO6", "space_group": "R3", "property": "magnetic ground state among collinear orders", "method": {"name": "r²SCAN+U (U = 2.4 eV on Ni and 2.3 eV on Co)", "program": "dft", "known_error": "On oxides and halides with a U in our tests, it told rightly whether a magnet has a net moment or is an antiferromagnet in 158 of 184, missed measured ordered moments by 0.3 μB on average, and gave an order to 10 of 11 that really have none. Its competing phases and elements may have used any of our builds. Put on one zero, their energies agreed within 0.13 meV per atom in nine of ten, but about one magnetic run in fifty ended in another state."}, "notes": ["The moments are spins alone, and a site's is that within a sphere whose radius is about 0.4 of its atom's shortest bond. That holds only a third to three quarters of a 4d or 5d ion's spin.", "A label such as Co1 counts that element's sites, in the structure's order.", "The polarisation is averaged over about 0.1 eV."], "caution": "Some of these results are doubtful; see the notes after them.", "structure": {"cell": {"a": 4.974, "c": 13.493}, "sites": [["Ni", "3a", 0, 0, 0], ["Co", "3a", 0, 0, 0.1976], ["Co", "3a", 0, 0, 0.7125], ["Rh", "3a", 0, 0, 0.5116], ["O", "9b", 0.0073, 0.3024, 0.1082], ["O", "9b", 0.0301, 0.6843, 0.2688]], "relaxed_in": "r²SCAN+U (U = 2.4 eV on Ni and 2.3 eV on Co)", "starting_structure": "a calculated one from the Alexandria database"}, "values": {"magnetic_order": "ferrimagnetic", "kind_of_order_is_decided_in_this_method": true, "net_moment_μB_per_formula_unit": 3.0, "magnetisation_T": 0.36, "site_moments_μB": {"Ni": 1.52, "Co1": 0.05, "Co2": 2.36, "Rh": -0.59, "O1": -0.08, "O2": -0.06}, "spin_polarisation_at_fermi_level_percent": 100, "whole_band_gap_of_the_insulating_spin_eV": 2.63, "list_of_orders": [{"order": "parallel spins on Ni and Co2 with Rh opposed", "energy_meV_per_magnetic_atom": 0}, {"order": "spins opposed in all of the Co2–Ni pairs at 2.94 Å and none at 3.88 Å", "energy_meV_per_magnetic_atom": 45}, {"order": "parallel spins on Ni, Co1 and Co2 with Rh opposed (1.6 to 2.4 μB on Co and 0.4 μB on Rh)", "energy_meV_per_magnetic_atom": 85}, {"order": "spins opposed in all of the Co1–Ni pairs at 2.67 Å, all of the Co2–Ni pairs at 2.94 Å, none of the Co1–Co2 pairs at 3.53 Å, all at 3.78 Å and none of the Co2–Ni pairs at 3.88 Å (1.5 to 2.4 μB on Co and 0.4 μB on Rh)", "energy_meV_per_magnetic_atom": 123}, {"order": "Co opposed to Ni (spins opposed in all of the Co1–Ni pairs at 2.67 Å, all of the Co2–Ni pairs at 2.94 Å, none of the Co1–Co2 pairs at 3.53 Å, none at 3.78 Å and all of the Co2–Ni pairs at 3.88 Å) (1.5 to 2.5 μB on Co and 0.3 μB on Rh)", "energy_meV_per_magnetic_atom": 150}]}, "ground_state": {"method": "r²SCAN+U", "program": "dft", "energy_above_hull_meV_per_atom": 90}, "notes_on_the_results": {"notes": ["By their coarse meshes of k-points, the list's energies can be several meV off.", "Spins are opposed in all of the Co2–Rh pairs at 2.71 Å and in none of the Co2–Ni pairs at 2.94 Å.", "This is the lowest state found from 39 collinear starts. The list's distances and energies, per magnetic atom, are from rougher runs with fewer k-points, on the structure relaxed from parallel spins. With the two compared states relaxed and with the full k-points, the best other state whose large spins aren't parallel lies 42 meV per magnetic atom higher. The list leaves out further states, from +104 up. The atoms that count as magnetic here are all of the Ni, half of the Co and all of the Rh.", "The electrons with a U may settle in several states, and this is the lowest that a search found in this cell. A run that starts from free atoms' orbitals, with high parallel spins, ends instead in another metallic state. That lies 26 meV per atom above the lowest state that a search of the orbitals finds, with both on a starting guess that a learned potential had relaxed and DFT hadn't.", "It is a half-metal, with its gap in the minority spin.", "The crystal comes out as a metal with its U, which suits insulators: a U favours moments, and an order of charges or orbitals that would open a gap can be missed.", "The ground state leaves out spin–orbit coupling, which is strong on Rh, and can change or remove the moments, and with them the order and any gap."]}}